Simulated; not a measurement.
{"formula": "Sr3Co4Sn4", "space_group": "I-43m", "property": "Bader charges", "method": {"name": "r²SCAN, with Bader's analysis of the density", "program": "our DFT code", "known_error": "In our tests on over 100 crystals, our DFT code's and VASP's mean charges of an element differed by 0.01 e in the median, and by about 0.3 e at most, in perchlorates, where our DFT code's match a calculation with all the electrons."}, "notes": ["Sites are numbered by element in the order of the structure's list, and are given only where an element's atoms differ by 0.05 e or more.", "A range is over the atoms of one site, which the magnetic order or its distortion makes unlike.", "A Bader charge is not an oxidation state: in a salt it's usually smaller, and in an alloy it also counts how the atoms share the space.", "Our own script averages the atoms' charges, and gives any maximum of the density on a bond between two like atoms of a non-metal or metalloid to those atoms.", "Electrons between the atoms, as in an electride, count as an atom's unless the density has a maximum there.", "The values leave out spin–orbit coupling.", "The remaining notes are on the crystal's structure and ground state.", "r²SCAN puts the magnetic metals Cr, Fe and Co too low in energy beside many of their compounds, so one that has been made can seem unstable, most of all where that element is among its competing phases.", "A non-collinear magnetic order, of which none was calculated, may be lower.", "r²SCAN can give a metal moments that are too large, or that the real one lacks, and can choose the wrong order."], "caution": "The crystal's structure or ground state is in some doubt; see the notes after the results.", "structure": {"cell": {"a": 7.987}, "sites": [["Sr", "6b", 0, 0.5, 0.5], ["Co", "8c", 0.1138, 0.1138, 0.1138], ["Sn", "8c", 0.3016, 0.3016, 0.3016]], "relaxed_in": "r²SCAN", "starting_structure": "a calculated one from the Alexandria database"}, "values": {"mean_charges_e": {"Sr": 1.32, "Co": -0.26, "Sn": -0.73}, "charges_of_unlike_sites_e": {"Sn": {"from": -0.75, "to": -0.66}}, "mean_basin_volumes_Å3": {"Sr": 20.1, "Co": 16.1, "Sn": 32.5}}, "ground_state": {"method": "r²SCAN", "program": "our DFT code", "energy_above_hull_meV_per_atom": 210, "magnetic_order": "ferrimagnetic", "kind_of_order_is_decided_in_this_method": false}, "notes_on_the_results": {"notes": ["The remaining notes are on the crystal's structure and ground state.", "The magnetic order is undecided, since the lowest states are too close to rank with confidence.", "In its magnetic order, a distortion strains the crystal by up to 1.9% and shifts atoms by up to 0.09 Å, which is averaged out in the structure that is given."]}, "run_times": {"this_property": ["Our DFT code, r²SCAN single point with Bader charges (11 atoms, 8×8×8 k-mesh, spin-polarised): 6.7 min on 16 vCPUs (Intel Xeon)."]}}